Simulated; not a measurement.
{"formula": "Ba3Ca13", "space_group": "Amm2", "property": "electric field gradients and quadrupole couplings", "method": {"name": "r²SCAN", "program": "dft", "known_error": "In our tests on 74 crystals, none a known magnet or with a U, 83 quadrupole couplings lay typically 10% from the measured ones, but small ones can be far off, and in four salts with nearly degenerate d orbitals Fe's Mössbauer splittings were mostly 1.6 to 3 times too large."}, "notes": ["The gradients are for atoms at rest. Vzz is the tensor's principal value of largest size. A coupling is the size of eQVzz/h, for the isotope's tabulated quadrupole moment Q (Stone, IAEA, INDC(NDS)-0833, 2021). A site's number counts its element's sites in the structure's order."], "caution": "Some of these results are doubtful; see the notes after them.", "values": {"sites": {"Ba1": {"Vzz_1e21_V_per_m2": -2.38, "asymmetry": 0.12, "Vzz_axis": "along b", "isotope": "137Ba", "quadrupole_coupling_size_MHz": 13.6, "highest_NQR_line_MHz": 6.8}, "Ba2": {"Vzz_1e21_V_per_m2": 2.64, "asymmetry": 0.72, "Vzz_axis": "at 13° to its shortest bond (to Ca)", "isotope": "137Ba", "quadrupole_coupling_size_MHz": 15.1, "highest_NQR_line_MHz": 8.16}, "Ca1": {"Vzz_1e21_V_per_m2": -0.2, "asymmetry": 0.16, "isotope": "43Ca", "quadrupole_coupling_size_MHz": 0.194, "highest_NQR_line_MHz": 0.041}, "Ca2": {"Vzz_1e21_V_per_m2": -0.24, "asymmetry": 0.8, "isotope": "43Ca", "quadrupole_coupling_size_MHz": 0.237, "highest_NQR_line_MHz": 0.047}, "Ca3": {"Vzz_1e21_V_per_m2": 0.33, "asymmetry": 0.58, "isotope": "43Ca", "quadrupole_coupling_size_MHz": 0.322, "highest_NQR_line_MHz": 0.067}, "Ca4": {"Vzz_1e21_V_per_m2": 0.25, "asymmetry": 0.47, "isotope": "43Ca", "quadrupole_coupling_size_MHz": 0.242, "highest_NQR_line_MHz": 0.051}, "Ca5": {"Vzz_1e21_V_per_m2": 0.4, "asymmetry": 0.03, "isotope": "43Ca", "quadrupole_coupling_size_MHz": 0.395, "highest_NQR_line_MHz": 0.085}, "Ca6": {"Vzz_1e21_V_per_m2": -0.57, "asymmetry": 0.27, "isotope": "43Ca", "quadrupole_coupling_size_MHz": 0.561, "highest_NQR_line_MHz": 0.119}, "Ca7": {"Vzz_1e21_V_per_m2": -0.49, "asymmetry": 0.99, "isotope": "43Ca", "quadrupole_coupling_size_MHz": 0.487, "highest_NQR_line_MHz": 0.093}}}, "structure": {"cell": {"a": 10.757, "b": 11.811, "c": 11.837}, "sites": [["Ba", "2a", 0, 0, 0], ["Ba", "4c", 0.2575, 0, 0.2538], ["Ca", "2a", 0, 0, 0.5061], ["Ca", "2b", 0.5, 0, 0.5093], ["Ca", "2b", 0.5, 0, 0.9917], ["Ca", "4c", 0.2529, 0, 0.7468], ["Ca", "4d", 0, 0.244, 0.7501], ["Ca", "4e", 0.5, 0.241, 0.7513], ["Ca", "8f", 0.2566, 0.2457, 0.5017]], "relaxed_in": "r²SCAN", "starting_structure": "a calculated one from the Alexandria database"}, "ground_state": {"method": "r²SCAN", "program": "dft", "energy_above_hull_meV_per_atom": 24, "magnetic_order": "ferromagnetic", "kind_of_order_is_decided_in_this_method": false}, "notes_on_the_results": {"notes": ["The run for the nuclei lost most of the crystal's weak moments, so its values aren't those of the magnetic state.", "At Ba1, a coarser mesh of k-points changes the gradient by 5%.", "At Ca1, Ca2, Ca3, Ca4, Ca5, Ca6 and Ca7, a coarser mesh of k-points may change the gradient by up to a quarter, or by 0.04 × 10²¹ V/m² where it is small.", "Where the asymmetry is near 1, Vzz's sign and axis say little.", "The remaining notes are on the crystal's structure and ground state.", "The magnetic order is undecided, since no order with opposed spins was tried. DFT often gives a metal weak moments that the real one lacks, so this one's may not be real."]}, "run_times": {"this_property": ["r²SCAN single point with electric field gradients, 2 runs (16 atoms, spin-polarised): 3.1 min (144 k-points) and 8.2 min (256 k-points) on 16 vCPUs (AMD EPYC)."]}}